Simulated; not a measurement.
{"formula": "CaNiAuSi2", "space_group": "I-4m2", "property": "orbital make-up of the electronic states", "method": {"name": "r²SCAN, with Löwdin's projections of the states", "program": "our DFT code", "known_error": "In our tests on 61 crystals, our DFT code and VASP agreed within 0.05 eV on a centre and 1 point on a share nine times in ten, but another choice of orbitals often changes a share by 10 to 60% of itself, and typically moves a centre by 0.1 eV, or by 0.3 for an early metal's d and 0.7 for a metal's p."}, "notes": ["Our DFT code projects the states on free atoms' orbitals, made orthogonal by Löwdin's method, and our own script averages over energy, so counts and shares are approximate.", "A shell's centre is the mean energy of the middle 80% of its filled states, over all its element's atoms, and its marks are the means around their 10% and 90% points. Its count includes its share of the bonds, so a formally empty shell has one too.", "Energies are from the Fermi level, and states are counted down to −12 eV, or −17 for Si 3p. A shell may have gaps between its marks, so its centre is a mean and needn't be a level. Weight in a distant band can pull a mark far out, and the centre too.", "Densities of states are of both spins, and are converged to about 5%, except beside narrow peaks and in dips. Those at the Fermi level are averaged over about 0.1 eV, so beside a steep edge they take in its tail.", "The rest of the states lies in shells that aren't named, such as most elements' outer s, or in no orbital, as between the atoms. Most metals' empty p shells aren't projected on, so their neighbours' counts and shares take in part of that weight.", "The empty d shell of Ca is projected on for the shares, and not for the counts.", "The d shell of Ca is wide enough to take in part of the neighbours' states, so its weight at the Fermi level can be too high.", "These states are calculated without spin–orbit coupling, which would split Au 5d."], "values": {"filled_shells": {"Ni 3d": {"electrons_per_atom": 9.0, "centre_eV": -1.85, "lower_mark_eV": -3.0, "upper_mark_eV": -0.7}, "Au 5d": {"electrons_per_atom": 9.6, "centre_eV": -6.05, "lower_mark_eV": -7.3, "upper_mark_eV": -3.7}, "Si 3p": {"electrons_per_atom": 3.4, "centre_eV": -3.64, "lower_mark_eV": -7.2, "upper_mark_eV": -0.7}}, "states_at_the_fermi_level_per_eV_per_atom": 0.5, "mean_states_per_eV_per_atom_in_ranges_from_the_fermi_level": {"−1.5 to 0 eV": 0.67, "−0.3 to 0 eV": 0.54, "0 to 0.3 eV": 0.44, "0 to 1.5 eV": 0.3}, "shares_at_the_fermi_level_percent": {"Si 3p": 33, "Ni 3d": 32, "Ca 3d": 15, "Au 5d": 6, "the rest": 13}, "states_at_the_fermi_level_per_eV_per_atom_of_its_element": {"Ca 3d": 0.37, "Ni 3d": 0.8, "Au 5d": 0.15, "Si 3p": 0.41}}, "structure": {"cell": {"a": 4.141, "c": 9.89}, "sites": [["Ca", "2a", 0, 0, 0], ["Ni", "2c", 0, 0.5, 0.25], ["Au", "2d", 0, 0.5, 0.75], ["Si", "4e", 0, 0, 0.3799]], "relaxed_in": "r²SCAN", "starting_structure": "a calculated one from the Open Quantum Materials Database"}, "ground_state": {"method": "r²SCAN", "program": "our DFT code", "energy_above_hull_meV_per_atom": 105, "magnetic_order": "none"}, "notes_on_the_results": {"notes": ["Within 1.5 eV of the Fermi level the density of states, per eV and atom and averaged over about 0.1 eV, is highest (0.89) at −1.25 eV. It stays above half of that from −1.43 to +0.18 eV. Within 1.5 eV of the Fermi level it is lowest (0.18) at the upper end of that range."]}, "run_times": {"this_property": ["Our DFT code, r²SCAN single point with density of states, 2 runs (5 atoms, 9×9×9 k-mesh, 17×17×17 k-mesh for the density of states): 46 s each on 4 vCPUs (Intel Xeon).", "Of these, the runs added for the analysis of the shells (methods run: r²SCAN) used 3.1 vCPU-minutes.", "Of these, the runs added for the analysis of the Fermi level (methods run: r²SCAN) used 3.1 vCPU-minutes.", "A calculation may also rest on runs that weren't added for it."]}}